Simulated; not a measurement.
{"formula": "Y2Pt2BiSb", "space_group": "Pm", "property": "plasma frequency and Fermi velocity", "method": {"name": "r²SCAN", "program": "The DFT code and BoltzTraP2 26.3.1", "known_error": "In our tests on 28 metals, its plasma frequencies missed the measured ones by 13% in the median and were mostly too high, most of all in the magnets Fe and FeSn, at 1.7 and 2.6 times the measured."}, "caution": "Some of these results are doubtful; see the notes after them.", "values": {"plasma_frequency_eV": null, "rms_fermi_velocity_1e5_m_per_s": null, "resistivity_times_mean_free_path_1e-16_ohm_m2": null}, "structure": {"cell": {"a": 11.508, "b": 4.698, "c": 11.513, "beta": 109.47}, "sites": [["Y", "1a", 0, 0, 0], ["Y", "1a", 0.2483, 0, 0.7518], ["Y", "1a", 0.4967, 0, 0.4954], ["Y", "1a", 0.7517, 0, 0.2496], ["Y", "1b", 0.1245, 0.5, 0.373], ["Y", "1b", 0.3738, 0.5, 0.1229], ["Y", "1b", 0.6265, 0.5, 0.8764], ["Y", "1b", 0.8717, 0.5, 0.6237], ["Pt", "1a", 0.0013, 0, 0.2457], ["Pt", "1a", 0.2449, 0, 0.9998], ["Pt", "1a", 0.4994, 0, 0.7493], ["Pt", "1a", 0.7427, 0, 0.4934], ["Pt", "1b", 0.123, 0.5, 0.6302], ["Pt", "1b", 0.3728, 0.5, 0.3673], ["Pt", "1b", 0.6307, 0.5, 0.1298], ["Pt", "1b", 0.8791, 0.5, 0.8789], ["Bi", "1a", 0.5002, 0, 0.0003], ["Bi", "1a", 0.749, 0, 0.7487], ["Bi", "1a", 0.999, 0, 0.4995], ["Bi", "1b", 0.3735, 0.5, 0.6237], ["Sb", "1a", 0.249, 0, 0.2479], ["Sb", "1b", 0.1236, 0.5, 0.8749], ["Sb", "1b", 0.6234, 0.5, 0.3729], ["Sb", "1b", 0.8759, 0.5, 0.1249]], "relaxed_in": "r²SCAN", "starting_structure": "a calculated one from the Open Quantum Materials Database"}, "ground_state": {"method": "r²SCAN", "program": "dft", "energy_above_hull_meV_per_atom": 1, "magnetic_order": "none"}, "notes_on_the_results": {"notes": ["BoltzTraP2 interpolated the bands from 2038 irreducible k-points. The sums over the Fermi surface are at 300 K, without spin–orbit coupling. The plasma frequency is Drude's, unscreened. All electrons are taken to have one mean free path λ, which isn't calculated. Correlations that make electrons heavier are left out. The figures below failed a check, so they are only a guide, and aren't given as values.", "The plasma frequency is 0.17 eV along b and 0.16 across that direction, with a root mean square of 0.16. The root-mean-square velocity is 4.07 × 10⁵ m/s. On their own k-mesh, these sums have 0.002 states per eV and atom at the Fermi level.", "The resistivity times λ is 8500 × 10⁻¹⁶ Ω m² along b, 8600 at 2° from the normal to the bc plane and 9300 at 2° from c, with a harmonic mean of 8800. A product of over 999 isn't given as a value, since it is only rough, and the k-mesh's noise can make it far too low.", "With under 0.02 states per eV and atom at the Fermi level the sums are unsure, since the k-meshes may miss or misjudge such small pockets of carriers. The valence and conduction bands overlap by next to nothing, if at all, so the number of carriers depends strongly on the temperature.", "A plasma frequency under 0.2 eV may be mostly the k-mesh's noise.", "The remaining notes are on the crystal's structure and ground state.", "The ground state's bands, in r²SCAN, touch or overlap only slightly, and that functional can close a real gap."]}, "run_times": {"this_property": ["r²SCAN single point with band energies, 12 runs (24 atoms, 84 k-points): from 58 s (bands at 42 k-points) to 11 min (bands at 679 k-points) on 16 vCPUs, summing to 60 min.", "BoltzTraP2, band interpolation and Boltzmann transport, 5 runs (24 atoms, 4 bands): from 3 s (42 irreducible k-points) to 22 s (2,038 irreducible k-points) on 4 vCPUs (AMD EPYC), summing to 37 s.", "Together these used 16 vCPU-hours."]}}